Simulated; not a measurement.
{"formula": "Cr2VTe4", "space_group": "C2/m", "property": "magnetic ground state among collinear orders", "method": {"name": "r²SCAN", "program": "dft", "known_error": "On metals of V to Ni other than oxides and halides in our tests, it told rightly whether a magnet has a net moment or is an antiferromagnet in 82 of 96, made strong magnets' net moments 14% too large on average, and gave moments to 13 of 22 that have no magnetic order."}, "notes": ["The moments are spins alone, and a site's is that within a sphere whose radius is about 0.4 of its atom's shortest bond.", "A label such as Te1 counts that element's sites, in the structure's order.", "The values with spin–orbit coupling rest on a further run, with no atom moved and the spins started along c. All the others leave it out.", "The polarisation is averaged over about 0.1 eV.", "Moments that are too large can reverse the polarisation's sign, as they do in iron.", "In our tests r²SCAN made most magnetic metals' net moments too large, a few by over half. A weak moment can be several times too large, and even a large one may not be real."], "caution": "Some of these results are doubtful; see the notes after them.", "structure": {"cell": {"a": 14.278, "b": 4.003, "c": 6.978, "beta": 118.42}, "sites": [["Cr", "4i", 0.2601, 0, 0.2751], ["V", "2a", 0, 0, 0], ["Te", "4i", 0.1244, 0, 0.4524], ["Te", "4i", 0.3679, 0, 0.0285]], "relaxed_in": "r²SCAN", "starting_structure": "a calculated one from the Materials Project"}, "values": {"magnetic_order": "ferromagnetic", "kind_of_order_is_decided_in_this_method": true, "net_moment_μB_per_formula_unit": 9.0, "magnetisation_T": 0.6, "site_moments_μB": {"Cr": 3.32, "V": 2.45, "Te1": -0.2, "Te2": -0.15}, "spin_polarisation_at_fermi_level_percent": 98, "with_spin_orbit": {"sizes_of_spin_moments_μB": {"Cr": 3.33, "V": 2.46, "Te": 0.18}, "net_spin_moment_μB_per_formula_unit": 9.05}, "without_it_on_the_same_k_points": {"sizes_of_spin_moments_μB": {"Cr": 3.32, "V": 2.45, "Te": 0.18}, "net_spin_moment_μB_per_formula_unit": 9.01}, "list_of_orders": [{"order": "parallel spins", "energy_meV_per_magnetic_atom": 0}, {"order": "spins opposed in half of the Cr–V pairs at 3.27 Å, none of the Cr–Cr pairs at 3.85 Å, none at 4.22 Å and half of the Cr–V pairs at 5.17 Å", "energy_meV_per_magnetic_atom": 23}, {"order": "spins opposed in none of the Cr–V pairs at 3.27 Å, none of the Cr–Cr pairs at 3.85 Å, all at 4.22 Å and none of the Cr–V pairs at 5.17 Å", "energy_meV_per_magnetic_atom": 30}, {"order": "spins opposed in all of the Cr–V pairs at 3.27 Å, none of the Cr–Cr pairs at 3.85 Å, all at 4.22 Å and all of the Cr–V pairs at 5.17 Å", "energy_meV_per_magnetic_atom": 33}, {"order": "Cr opposed to V (spins opposed in all of the Cr–V pairs at 3.27 Å, none of the Cr–Cr pairs at 3.85 Å, none at 4.22 Å and all of the Cr–V pairs at 5.17 Å)", "energy_meV_per_magnetic_atom": 44}]}, "ground_state": {"method": "r²SCAN", "program": "dft", "energy_above_hull_meV_per_atom": 0}, "notes_on_the_results": {"notes": ["By their coarse meshes of k-points, the list's energies can be several meV off.", "An estimate puts this formula's other structure higher. It rests on a stored DFT result in the DFT code's r²SCAN+rVV10, shifted by a fit to the scale of the DFT code's r²SCAN. Only the shift depends on a structure that a learned potential relaxed.", "This is the lowest state found from 14 collinear starts. The list's distances and energies, per Cr or V atom, are from rougher runs with fewer k-points, on the structure relaxed from parallel spins. With the two compared states relaxed and with the full k-points, the best other state lies 13.9 meV per Cr or V atom higher. The list leaves out further states, from +45 up.", "It isn't a half-metal: the minority spin has a gap of 0.68 eV, but the Fermi level lies 0.10 eV below it."]}}